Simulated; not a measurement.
{"formula": "MoS2", "space_group": "R3m", "property": "a dopant's or impurity's charge states, levels and formation energy", "of": {"defect": "O on S's site", "site": ["S", "3a", 0, 0, 0.2497]}, "series": ["Guests on S's site in MoS2 (R3m)", "O on S's site in different crystals"], "results": {"r²SCAN+rVV10": {"method": {"name": "r²SCAN+rVV10 supercell at one k-point, searched from several starting structures in PBEsol, corrected for its size, and set against HSE06's band edges, with the energies of the states that are stable or nearly so from a larger supercell of 96 atoms at four k-points", "program": "VASP 6.6.1 for the supercells and the alignment of the band edges, and our DFT code for the host's permittivities, gap in HSE06 and competing phases, with our own scripts for the search, the relaxations and the size correction", "known_error": "As it's run here, against 16 measured levels of s and p elements on a site (12 in Si or Ge), this method was 0.09 eV off on average, or 7% of the gap (34% at worst), where guessing mid-gap is 31% off. That passed our mark. It gave no value for 2 more. The tests of the method as it's run here weren't blind: the calculation, and our rules for which values count, were refined after results on those cases had been seen, though nothing was fitted to them. Formation energies were checked only for 8 interstitial 3d metals in Si, and were 0.43 eV (16%) from measured ones on average, and mostly too low.", "formation_energies": "They are VASP's, all raised by 0.09 eV, which is our DFT code's difference from it on single points at a charge of 0, each with its own elements. That is because VASP's PAW files here are lighter."}, "values": {"host_band_gap_in_HSE06_eV": 1.43, "stable_charges": [0], "transition_levels": [], "formation_energy_with_fermi_level_at_valence_band_top_eV": {"0": 0.53}, "formation_energy_with_fermi_level_in_mid_gap_eV": 0.53, "growth_for_these_energies": {"favours_the_defect": "most", "chemical_potentials_from_elements_at_0_K_eV": {"O": -1.98, "S": -0.22}, "in_equilibrium_with": ["solid MoO₂ from the Materials Project"]}}, "bader_charges": {"method": "Bader's partition of r²SCAN+rVV10's density in our DFT code, on VASP's structures and spins, in units of e. They are usually much smaller than formal charges.", "by_the_cell's_charge": {"0": {"guest": -1.05, "atom_that_it_replaces": -0.66, "nearest_neighbours": [{"element": "Mo", "count": 3, "mean_charge": 1.45, "in_the_perfect_crystal": 1.33}]}}}, "second_code": {"method": "Our DFT code repeated the stable states in r²SCAN+rVV10 as single points on VASP's structures and spins, with its own PAW files and its own energies of the elements. It then searched each for a lower electronic state, with the spin free and the atoms held. The structures, the band edges, any change in a larger supercell and any hydrogen-like estimate are taken from the first calculation, so those aren't checked.", "formation_energy_from_the_elements_in_mid_gap": {"VASP_eV": -1.32, "dft_eV": -1.23, "difference_as_percent": 7.0}, "search_by_charge": {"0": "It found no state more than 0.05 eV lower."}}}, "HSE06": {"method": {"name": "HSE06 supercell at one k-point, with the atoms relaxed from where r²SCAN+rVV10 left them after a search in PBEsol, and corrected for its size, with r²SCAN+rVV10's changes of energy in a larger supercell of 96 atoms at four k-points", "program": "Our DFT code, after the semilocal runs in VASP 6.6.1, with our own scripts for the search, the relaxations and the size correction", "known_error": "As it's run here, against 18 measured levels of s and p elements on a site (13 in Si or Ge), this method was 0.08 eV off on average, or 9% of the gap (36% at worst), and mostly too high, where guessing mid-gap is 32% off. That passed our mark. The tests of the method as it's run here weren't blind: the calculation, and our rules for which values count, were refined after results on those cases had been seen, though nothing was fitted to them."}, "values": {"host_band_gap_eV": 1.3, "stable_charges": [0], "transition_levels": []}}, "DD-RSH-CAM": {"method": {"name": "DD-RSH-CAM supercell at one k-point, with the atoms relaxed from where r²SCAN+rVV10 left them after a search in PBEsol, and corrected for its size, with r²SCAN+rVV10's changes of energy in a larger supercell of 96 atoms at four k-points", "program": "Our DFT code, after the semilocal runs in VASP 6.6.1, with our own scripts for the search, the relaxations and the size correction", "known_error": "As it's run here, against 16 measured levels of s and p elements on a site (13 in Si or Ge), this method was 0.10 eV off on average, or 10% of the gap (42% at worst), and mostly too high, where guessing mid-gap is 31% off. That passed our mark. It gave no value for 2 more. The tests of the method as it's run here weren't blind: the calculation, and our rules for which values count, were refined after results on those cases had been seen, though nothing was fitted to them."}, "values": {"host_band_gap_eV": 1.32, "stable_charges": [0], "transition_levels": []}}}, "agreement": "The functionals r²SCAN+rVV10, HSE06 and DD-RSH-CAM agree that this defect stays neutral, with no donor or acceptor level. These results aren't independent: the hybrids start from r²SCAN+rVV10's structures and spins, or from each other's, and try no other charge, and r²SCAN+rVV10 takes HSE06's band edges.", "formation_energy_from_the_elements_in_mid_gap": {"about": "The guest comes from its element at 0 K, and any atom that it replaces returns to its own, so no compound limits their chemical potentials. The Fermi level is in the middle of HSE06's gap, and each method has its own lowest charge there. The elements have r²SCAN's structures and magnetic orders in each method, but for weak moments and moves worth under 0.05 eV, and any change that r²SCAN found in a larger supercell is added in each. Unless it's noted otherwise, the r²SCAN and rev-vdW-DF2 values are VASP's, shifted by our DFT code's difference from it on single points in r²SCAN. The HSE06 value comes from the same code and supercells as its levels, with no dispersion forces. The rev-vdW-DF2 value comes from single points in VASP on r²SCAN's structures and spins, at each charge within 0.5 eV of the lowest in r²SCAN. HSE06's and rev-vdW-DF2's formation energies haven't been checked against measurements.", "r²SCAN+rVV10": {"program": "VASP, shifted towards our DFT code", "charge": 0, "energy_eV": -1.23}, "HSE06": {"program": "our DFT code", "charge": 0, "energy_eV": -0.92, "by_charge_with_fermi_level_at_valence_band_top_eV": {"0": -0.92}}, "rev-vdW-DF2": {"program": "VASP, shifted towards our DFT code", "charge": 0, "energy_eV": -1.21}, "agreement": {"on_the_sign": "they agree", "spread_eV": 0.31, "spread_as_percent_of_the_mean_size": 28}}, "explaining_quantities": {"about": "These are for the first supercell, and the charges that came out stable, except those whose energy is only an estimate. Each functional relaxes from the last one's structure, and stops once it's predicted to gain under 8 meV more (16 in r²SCAN, after its first step), so distances may be a few hundredths of an Å off its own minimum, or still the last one's. One k-point can split bonds that should be equal, by as much as 6% for a soft centre in a narrow gap, and so a splitting of that size doesn't show a real distortion. A guest's move off its site may be false too. Orbitals are Kohn–Sham ones at the supercell's one k-point, which misses the band edges, and count from that functional's own valence-band top with no correction for the cell's charge, so they aren't transition levels. The nearest atoms needn't all be bonded.", "host_band_edges_on_r²SCAN+rVV10's_structure_with_the_mean_potentials_aligned": {"r²SCAN+rVV10": {"valence_band_top_eV": 0.0, "conduction_band_bottom_eV": 1.03}, "HSE06": {"valence_band_top_eV": -0.29, "conduction_band_bottom_eV": 1.14}}, "host_static_permittivity_in_r²SCAN_principal_values": [5.9, 14.9, 14.9], "r²SCAN+rVV10": {"moments_and_shares": "within VASP's atomic spheres", "nearest_atoms_of_the_replaced_atom_Å": {"Mo": [2.4, 2.4, 2.4]}, "by_charge": {"0": {"no_atom_moved_in_this_functional": true, "nearest_atoms_Å": {"Mo": [2.07, 2.07, 2.07]}, "guest_off_its_site_Å": 0.51, "largest_move_of_a_host_atom_Å": 0.14, "the_cell's_moment_μB": 0, "highest_filled_orbital": {"eV": -0.5, "percent_on_the_guest": 2}, "lowest_empty_orbital": {"eV": 1.14, "percent_on_the_guest": 0}}}}, "HSE06": {"moments_and_shares": "Hirshfeld's and Voronoi's, in our DFT code", "nearest_atoms_of_the_replaced_atom_Å": {"Mo": [2.39, 2.39, 2.39]}, "by_charge": {"0": {"no_atom_moved_in_this_functional": true, "nearest_atoms_Å": {"Mo": [2.06, 2.06, 2.06]}, "guest_off_its_site_Å": 0.51, "largest_move_of_a_host_atom_Å": 0.14, "the_cell's_moment_μB": 0, "highest_filled_orbital": {"eV": -0.57, "percent_on_the_guest": 2}, "lowest_empty_orbital": {"eV": 1.46, "percent_on_the_guest": 1}}}}, "DD-RSH-CAM": {"moments_and_shares": "Hirshfeld's and Voronoi's, in our DFT code", "nearest_atoms_of_the_replaced_atom_Å": {"Mo": [2.39, 2.39, 2.39]}, "by_charge": {"0": {"nearest_atoms_Å": {"Mo": [2.05, 2.05, 2.05]}, "guest_off_its_site_Å": 0.52, "largest_move_of_a_host_atom_Å": 0.14, "the_cell's_moment_μB": 0, "highest_filled_orbital": {"eV": -0.55, "percent_on_the_guest": 1}, "lowest_empty_orbital": {"eV": 1.48, "percent_on_the_guest": 1}}}}}, "structure": {"host": {"relaxed_in": "r²SCAN+rVV10", "relaxed_by": "our DFT code", "cell": {"a": 3.175, "c": 18.585}, "sites": [["Mo", "3a", 0, 0, 0], ["S", "3a", 0, 0, 0.2497], ["S", "3a", 0, 0, 0.417]], "starting_structure": "a measured one from the Crystallography Open Database"}, "defect_in_r²SCAN+rVV10": {"supercell_vectors_Å": [[6.351, -3.667, -6.195], [0.0, 7.333, -6.195], [6.351, 3.667, 6.195]], "the_16_nearest_atoms_from_the_guest_by_charge_Å": {"0": [["Mo", 0.0, -1.76, 1.09], ["Mo", -1.52, 0.88, 1.09], ["Mo", 1.52, 0.88, 1.09], ["S", 0.0, 0.0, 2.74], ["S", -1.56, 2.7, -0.5], ["S", -1.55, -2.7, -0.5], ["S", 1.56, 2.7, -0.5], ["S", 1.56, -2.7, -0.5], ["S", -3.12, 0.0, -0.5], ["S", 3.12, 0.0, -0.5], ["Mo", -3.16, -1.82, 1.05], ["Mo", 3.16, -1.82, 1.06], ["Mo", 0.0, 3.65, 1.06], ["S", -1.58, -0.91, -3.61], ["S", 1.58, -0.91, -3.61], ["S", 0.0, 1.83, -3.61]]}}}, "notes": {"on all the methods": ["Charges from +2 to −2 were calculated, in a supercell of 48 atoms whose images lie 9.6 Å apart. There, at one mean-value k-point, away from Γ, VASP relaxed 36 defect structures with PBEsol, and then, with r²SCAN+rVV10, the best at each charge that the defect held. A relaxation stops, often at its first step in the second functional, once it is predicted to gain under 4 meV more in the first or 8 meV in the second (16 after its first step), and that gain is counted. One that runs out of steps may have up to 50 meV left. The size correction (after Kumagai and Oba) uses a static permittivity of 5.9 to 14.9 by axis. That correction takes the crystal as uniform, and served for the search's comparisons of sites, structures and spins in PBEsol and r²SCAN+rVV10, and for relaxation energies. For the formation energies and levels it was then replaced, in each functional and supercell, by a like correction for a Gaussian charge in a stack of dielectric slabs, one for each layer, with 0.7 Å of vacuum between them and the same overall permittivities. That includes a dipole across the nearest gap between layers, whose size was matched to the far atoms' potentials. None of the tests against measurements used the slabs. Of the structures in PBEsol, 4 began from random distortions on the reported site, at a charge of 0. Where PBEsol left other forms near the best there, the lowest few were relaxed in r²SCAN+rVV10 too. That stage found no clearly lower state that is counted. Each of two sites of S had its own search through the charges. The numbers here are for the site S1, on which the defect costs least in r²SCAN+rVV10, to within 0.1 eV, in mid-gap.", "Each layer's mean position in its plane was held, since in a supercell one defect can make whole layers slide, as it couldn't in a large crystal.", "The levels on the other site are only for information, and are from r²SCAN+rVV10's energies in the first supercell, counted from HSE06's valence-band top. On S2 it costs 0.01 eV more in mid-gap, and has no level in the gap.", "An electron that might trap itself beside it wasn't sought.", "Only the nearest neighbours are listed, so longer bonds may be left out.", "An element's sites are numbered in the order in which the structure lists them.", "Every value leaves out spin–orbit coupling, which in r²SCAN+rVV10 narrows the host's gap by 0.03 eV (3%).", "The host was relaxed with its symmetry kept. On a coarser k-mesh that both codes took, VASP's gap with the supercell's PAW files differs from our DFT code's in HSE06 by +0.014 eV (+1.0%), and in DD-RSH-CAM by +0.005 eV (+0.4%).", "DD-RSH-CAM's share of exact exchange comes from the electronic permittivity in r²SCAN, and wasn't made self-consistent. Fitted to the screening in the random-phase approximation on r²SCAN's bands, its inverse range is 1.39 Å⁻¹.", "The search can still miss a lower structure. In 91 settled defects of a random sample, twelve further random starting structures at each charge that they held lowered the least energy at some Fermi level by over 0.1 eV in 11, in r²SCAN's first supercell. The median of those falls was 0.4 eV (17% of the gap), and the largest 1.9 eV. Counting unstable charges too, 27 of 424 states fell by over 0.1 eV. This record's values include no such further random structures.", "To scale any error here, 0.1 eV is 7% of this crystal's gap in HSE06. The tests and other runs of ours that the methods' notes cite mostly used earlier builds of the programs."], "on r²SCAN+rVV10": ["Aligned by the mean electrostatic potential, HSE06's valence-band top lies 0.29 eV below r²SCAN+rVV10's, and its conduction-band bottom 0.11 eV above r²SCAN+rVV10's, whose gap is 1.03 eV with the supercell's settings. Unless it is said below, a deep level stays put while those edges move, so its depth changes by that edge's shift.", "With r²SCAN+rVV10, VASP also relaxed the states that are stable or nearly so in a larger supercell, of 96 atoms whose images lie 12.7 Å apart, and corrected them likewise. That changed their energies by +0.02 eV at 0. In that cell they and the perfect crystal were last relaxed with four k-points in place of one, which by itself changed their energies by up to 0.02 eV. The results include those changes, while the structures are the first cell's. Any other charge takes the change of the nearest one that was repeated. Counting from the valence-band top, the first cell alone gave no level in the gap.", "The defect is neutral at every Fermi level, with no level in the gap.", "At a charge of 0, it has 3 Mo at 2.07 Å, where S had 3 Mo at 2.40 Å, and lies 0.5 Å off the site.", "O₂ is taken as no richer than at 1000 K and 1 bar, and all else is at 0 K.", "The chemical potentials rest on energies at 0 K in r²SCAN+rVV10, by our DFT code, of the elements, the host and any competing phases, each relaxed within its symmetry and searched for lower magnetic states in small cells. Those phases were picked from lists of known and predicted crystals by earlier calculations and learned potentials' estimates, so one may have been missed. Unmeasured cells that seem to be only the host with a little of the guest weren't counted.", "The formation energy depends only on the difference between the two chemical potentials, and other pairs may give the same."], "on HSE06": ["Our DFT code then relaxed the perfect cell and one of the defect's structures in HSE06, on the same lattice but without dispersion forces. The perfect cell's atoms moved by up to 0.02 Å, which gained 0.12 eV, and the defect's structures were given the same moves beforehand. The valence-band top and the gap of 1.30 eV are HSE06's by our DFT code for the crystal's own cell, whose atoms were relaxed likewise, but on a k-mesh and with its symmetry kept. That narrowed the gap by 0.13 eV.", "At each structure's end our DFT code searched for a lower electronic state, with the net spin free. The atoms were held in that search, so it can miss a state that is lower only once they have moved. For the states that count it found none more than 0.03 eV lower.", "With r²SCAN+rVV10, VASP also relaxed the states that are stable or nearly so in a larger supercell, of 96 atoms whose images lie 12.7 Å apart, and corrected them likewise. That changed their energies by +0.02 eV at 0. In that cell they and the perfect crystal were last relaxed with four k-points in place of one, which by itself changed their energies by up to 0.02 eV. HSE06 wasn't run in that cell, and its energies at those charges are given the same changes. Any other charge takes the change of the nearest one that was repeated.", "The defect is neutral at every Fermi level, with no level found in the gap. No positive state was found to be stable in the gap. No negative state was found to be stable in the gap.", "Counting from the valence-band top, the study from r²SCAN+rVV10's energies, in HSE06's gap of 1.43 eV on r²SCAN's structure, has no level in the gap.", "At a charge of 0, it has 3 Mo at 2.06 Å, where S had 3 Mo at 2.39 Å, and lies 0.5 Å off the site.", "The defect's own relaxation in HSE06 gained 0.00 eV at 0."], "on DD-RSH-CAM": ["Our DFT code then relaxed the perfect cell and one of the defect's structures in DD-RSH-CAM, on the same lattice but without dispersion forces. The perfect cell's atoms moved by up to 0.02 Å, which gained 0.13 eV, and the defect's structures were given the same moves beforehand. The valence-band top and the gap of 1.32 eV are DD-RSH-CAM's by our DFT code for the crystal's own cell, whose atoms were relaxed likewise, but on a k-mesh and with its symmetry kept. That narrowed the gap by 0.13 eV. DD-RSH-CAM's share of exact exchange falls from 100% at short range to 8% at long range, which is the inverse of the crystal's electronic permittivity, and is half way between at 0.3 Å. Where a band edge is made of d levels whose shell isn't full, DD-RSH-CAM's gap can be far too wide: by 1 to 3 eV in the monoxides from MnO to NiO (Liu et al., 2020, J. Phys.: Condens. Matter 32, 015502). In our tests it is 0.7 eV too wide in TiO₂, whose shell is empty, and in LiCoO₂, whose cobalt has no moment, it is 6.5 eV where HSE06 gives 4.2.", "At each structure's end our DFT code searched for a lower electronic state, with the net spin free. The atoms were held in that search, so it can miss a state that is lower only once they have moved. For the states that count it found none more than 0.03 eV lower.", "With r²SCAN+rVV10, VASP also relaxed the states that are stable or nearly so in a larger supercell, of 96 atoms whose images lie 12.7 Å apart, and corrected them likewise. That changed their energies by +0.02 eV at 0. In that cell they and the perfect crystal were last relaxed with four k-points in place of one, which by itself changed their energies by up to 0.02 eV. DD-RSH-CAM wasn't run in that cell, and its energies at those charges are given the same changes. Any other charge takes the change of the nearest one that was repeated.", "The defect is neutral at every Fermi level, with no level found in the gap. No positive state was found to be stable in the gap. No negative state was found to be stable in the gap.", "Counting from the valence-band top, the study from r²SCAN+rVV10's energies, in HSE06's gap of 1.4 eV, has no level in the gap.", "At a charge of 0, it has 3 Mo at 2.05 Å, where S had 3 Mo at 2.39 Å, and lies 0.5 Å off the site.", "The defect's own relaxation in DD-RSH-CAM gained 0.01 eV at 0."]}, "run_times": ["HSE06 single point, with a search for lower states, in our DFT code (48 atoms): 464 s on 8 vCPUs (Intel Xeon).", "HSE06 relaxation, with a search for lower states, in our DFT code, 2 runs (48 atoms): 212 to 592 s each on 8 vCPUs (AMD EPYC).", "HSE06 band edges of the host in our DFT code, 2 runs (3 atoms): 19 to 20 s each on 16 vCPUs (AMD EPYC, Intel Xeon).", "HSE06 relaxation of the host's own cell in our DFT code (3 atoms): 12 s on 8 vCPUs (AMD EPYC).", "DD-RSH-CAM single point, with a search for lower states, in our DFT code (48 atoms): 1,119 s on 8 vCPUs (Intel Xeon).", "DD-RSH-CAM relaxation, with a search for lower states, in our DFT code, 2 runs (48 atoms): 225 to 719 s each on 8 vCPUs (AMD EPYC, Intel Xeon).", "DD-RSH-CAM band edges of the host in our DFT code, 2 runs (3 atoms): 22 to 26 s each on 16 vCPUs (Intel Xeon).", "DD-RSH-CAM relaxation of the host's own cell in our DFT code (3 atoms): 15 s on 8 vCPUs (Intel Xeon).", "HSE06 single point of a reference in our DFT code, 2 runs (2 to 32 atoms): 10 to 114 s each on 8 vCPUs (AMD EPYC).", "r²SCAN+rVV10 single point, with a search for lower states, in our DFT code, 2 runs (48 atoms): 68 to 69 s each on 8 vCPUs (AMD EPYC).", "r²SCAN+rVV10 single point of a reference in our DFT code, 2 runs (2 to 32 atoms): 8 to 19 s each on 8 vCPUs (AMD EPYC)."]}